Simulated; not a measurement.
{"formula": "C32H32N2O2", "space_group": "P-1", "property": "band gap", "method": {"name": "HSE06, without phonons or spin–orbit coupling, but for the values that name the coupling", "program": "dft", "known_error": ""}, "notes": ["Coordinates of k are in the reciprocal axes of the conventional cell."], "caution": "The crystal's structure or ground state is in some doubt; see the notes after the results.", "values": {"band_gap_eV": 1.98, "gap_type": "indirect", "valence_top_at": "zone-boundary point k = (0, 0.5, 0)", "conduction_bottom_at": "zone-boundary point k = (0.5, 0.5, −0.5)", "least_direct_gap_eV": 2.03, "least_direct_gap_at": "zone-boundary point k = (0, 0.5, 0)", "band_gap_with_spin_orbit_eV": 1.98}, "structure": {"cell": {"a": 7.47, "b": 8.405, "c": 10.488, "alpha": 96.59, "beta": 110.34, "gamma": 82.59}, "sites": [["C", "2i", 0.035, 0.1319, 0.4414], ["C", "2i", 0.0637, 0.2685, 0.3768], ["C", "2i", 0.0302, 0.7356, 0.7664], ["C", "2i", 0.0725, 0.9914, 0.6389], ["C", "2i", 0.1078, 0.1194, 0.5824], ["C", "2i", 0.1634, 0.5653, 0.2616], ["C", "2i", 0.1678, 0.3934, 0.4457], ["C", "2i", 0.2188, 0.6993, 0.2254], ["C", "2i", 0.2137, 0.532, 0.3988], ["C", "2i", 0.3051, 0.1837, 0.0039], ["C", "2i", 0.3142, 0.9806, 0.1606], ["C", "2i", 0.3252, 0.807, 0.327], ["C", "2i", 0.3246, 0.6413, 0.4984], ["C", "2i", 0.3671, 0.3426, 0.9859], ["C", "2i", 0.3807, 0.1397, 0.1518], ["C", "2i", 0.3797, 0.776, 0.4644], ["H", "2i", 0.0804, 0.4854, 0.1805], ["H", "2i", 0.1793, 0.719, 0.1186], ["H", "2i", 0.1483, 0.1882, 0.9665], ["H", "2i", 0.1572, 0.9862, 0.12], ["H", "2i", 0.1292, 0.9873, 0.7487], ["H", "2i", 0.1913, 0.2104, 0.6505], ["H", "2i", 0.2301, 0.3871, 0.5554], ["H", "2i", 0.3129, 0.3707, 0.879], ["H", "2i", 0.3549, 0.0865, 0.9414], ["H", "2i", 0.3696, 0.8843, 0.1009], ["H", "2i", 0.3131, 0.4422, 0.0434], ["H", "2i", 0.3292, 0.2335, 0.2158], ["H", "2i", 0.3677, 0.6177, 0.6052], ["H", "2i", 0.4623, 0.8603, 0.5417], ["H", "2i", 0.5232, 0.3402, 1.0218], ["H", "2i", 0.5378, 0.1327, 0.1913], ["O", "2i", 0.3794, 0.943, 0.3006], ["N", "2i", 0.1104, 0.7453, 0.8832]], "relaxed_in": "r²SCAN+rVV10", "starting_structure": "a measured one from the Crystallography Open Database"}, "ground_state": {"method": "r²SCAN+rVV10", "program": "dft", "energy_above_hull_meV_per_atom": 183, "band_gap_eV": 1.47, "magnetic_order": "none"}, "notes_on_the_results": {"notes": ["Spin–orbit coupling doesn't change the gap in r²SCAN on this structure, and so is taken not to change HSE06's.", "The remaining notes are on the crystal's structure and ground state.", "The crystal's relaxation moved far from the starting structure.", "Its volume ends 7% smaller than in the measured structure from which it began. The calculation leaves out thermal and zero-point expansion."]}, "run_times": {"this_property": ["HSE06 single point with band energies (68 atoms, 18 k-points, bands at 6 k-points): 46 s on 32 vCPUs (Intel Xeon).", "r²SCAN single point, 2 runs (68 atoms): 16 s (75 k-points) and 18 s (18 k-points) on 16 vCPUs.", "r²SCAN single point with band energies, 2 runs (68 atoms, 18 k-points): 17 s (bands at 36 k-points) and 25 s (bands at 78 k-points) on 16 vCPUs (Intel Xeon).", "r²SCAN+SOC single point with band energies (68 atoms, 18 k-points, with a search for the band edges over many further k-points): 39 s on 16 vCPUs (Intel Xeon).", "Together these used 55 vCPU-minutes.", "Of these, the runs added for a study of the band edges with spin–orbit coupling (methods run: r²SCAN, r²SCAN+SOC) used 31 vCPU-minutes.", "A calculation may also rest on runs that weren't added for it."]}}